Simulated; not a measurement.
{"formula": "YClF2", "space_group": "Cmcm", "property": "refractive index and optical absorption", "method": {"name": "r²SCAN by independent particles, moved to HSE06's gap, without excitons, local fields, phonons or spin–orbit coupling", "program": "dft", "known_error": "In our tests on 54 crystals with direct gaps over 1.2 eV, it missed the refractive index measured below the gap by 3% on average, while Abbe numbers were about a quarter too high, and absorption near the edge was often only half the measured."}, "notes": ["The onsets rest on HSE06's gap, which is too narrow in such halides, and leave out excitons, which lower a real edge and so take back part of that error. In our tests on five, that gap lay from 1.5 eV under the measured edge of absorption to 0.3 above it.", "Coordinates of k are in the reciprocal axes of the conventional cell.", "The remaining notes are on the crystal's structure and ground state.", "The gap of a halide in r²SCAN is typically 25 to 35% too narrow, by our tests."], "structure": {"cell": {"a": 3.724, "b": 9.858, "c": 6.859}, "sites": [["Y", "4c", 0, 0.2391, 0.25], ["Cl", "4c", 0, 0.9544, 0.25], ["F", "8f", 0, 0.319, 0.5675]], "relaxed_in": "r²SCAN", "starting_structure": "a calculated one, made by putting other elements into a structure from the Materials Project or the Crystallography Open Database and relaxing it with the learned potential PET-OMat"}, "values": {"refractive_index_at_long_wavelengths": 1.73, "electronic_permittivity": 2.98, "refractive_index_at_589_nm": 1.75, "refractive_index_at_589_nm_by_polarisation": {"along a": 1.75, "along b": 1.8, "along c": 1.69}, "birefringence_at_long_wavelengths": 0.102, "birefringence_at_589_nm": 0.111, "abbe_number": 56, "onset_of_direct_absorption_at_1_per_μm_eV": 7.06, "onset_above_band_gap_eV": 0.52, "onset_of_direct_absorption_at_10_per_μm_eV": 7.51, "direct_absorption_at_589_nm_per_μm": 0, "efficiency_of_an_ideal_solar_cell_0.5_μm_thick_by_direct_absorption_percent": 0.0}, "ground_state": {"method": "r²SCAN", "program": "dft", "energy_above_hull_meV_per_atom": 6, "magnetic_order": "none"}, "notes_on_the_results": {"notes": ["Every transition is moved up by 0.96 eV, which makes the least direct gap 6.68 eV, as in HSE06. The band gap in HSE06 is 6.54 eV, and without phonons nothing is absorbed between the two.", "The transition across r²SCAN's least direct gap, at the zone-boundary point k = (0, 1, 0), is weak: its Kane energy 2|p|²/m is 0.11 eV, as a mean over polarisations (0.00 along a, 0.00 along b and 0.34 along c). The first transition at that point whose mean Kane energy is 1 eV or more lies 0.66 eV higher.", "Direct absorption that is under 1 per μm, but can still matter in a thick piece, begins at the least direct gap of 6.68 eV.", "Some polarisation reaches 1 per μm at 7.01 eV, and at 7.27 eV all of them do, a spread of 0.26 eV. By axis, it is first reached at 7.05 eV along a, 7.27 eV along b and 7.01 eV along c.", "Up to 14 eV, the mean ε₂, smoothed by 0.1 eV, has peaks of 5.1 at 8.8 eV, 3.3 at 10.4 eV and 3.6 at 13.3 eV."]}, "run_times": {"this_property": ["HSE06 single point with band energies (8 atoms, 48 k-points, bands at 3 k-points): 11 s on 16 vCPUs (Intel Xeon).", "r²SCAN single point with independent-particle optics (8 atoms, 120 k-points, 60-point k-mesh for the optics, 71 bands, k·p interpolation between the k-points): 22 s on 4 vCPUs (Intel Xeon).", "r²SCAN single point with independent-particle optics (8 atoms, 120 k-points, 1 k-point for the optics, 29 empty bands): 7 s on 4 vCPUs (Intel Xeon).", "Together these used 4.9 vCPU-minutes."]}}